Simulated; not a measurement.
{"step": "RhCp(CO)* → Rh(Cp)* + CO*", "abbreviations": {"Cp": "cyclopentadienyl, C5H5"}, "face": "Rh(211)", "about": "Part of a network of reactions for the thermal atomic layer deposition of Rh on itself. The slab was cut from the crystal at rev-vdW-DF2's lattice (a = 3.811 Å), and is 8.4 Å thick, with its lowest 50% of atoms held. It has (111) terraces three atoms wide, between (100) steps. In rev-vdW-DF2's tests of this slab with Cl, CO and an adatom, a finer k-mesh than the energies' moved an energy of adsorption by up to 0.02 eV (1.3%), a wider cell (where the site was the same) by 0.006 eV (0.4%), and more held layers by 0.03 eV (1.7%), where the percentages are of those energies' mean size. The clean slab has no moment in rev-vdW-DF2, but r²SCAN+rVV10 has a magnetic state that is 2 meV an atom lower, which isn't used.", "method": "Plane-wave PAW DFT in our DFT code. rev-vdW-DF2 made the structures and vibrations, from starts that learned potentials proposed, and r²SCAN+rVV10, optB88-vdW and RPBE are single points on those structures. optB88-vdW is close kin to rev-vdW-DF2, so their agreement shows little, and RPBE has no dispersion, so it binds large fragments too weakly. A star marks what is adsorbed. Each fragment is alone in its cell on a clean face, where a film that grows is crowded and rough. Energies are electronic, with no zero-point energy unless they say so. The slab is Rh72, with its lowest 36 atoms held, in a cell of 1.07 nm² by 25 Å, with a dipole correction. Its k-mesh is 2×2 shifted for structures and 3×3 for energies, which are extrapolated from a Gaussian smearing of 0.2 eV. Each energy had a search for lower electronic states. rev-vdW-DF2's also tested for a magnet, and the other methods have spin only where it found one. Wavenumbers are with the slab held still, so by the reduced mass the stretch of a bond to one of its atoms is too low, by up to about half where that atom is much the lighter. Reactants and products are each at their lowest found, and apart, from runs that aren't among those timed here. Atoms count as bonded within 1.22 times the sum of their covalent radii plus 0.1 Å, and hollows of different stacking aren't told apart.", "search": "The learned potential PET-MAD began 18 scans and 40 guesses with the bonds half made, and refined the lowest, which it also tried at 24 other places. Another learned potential climbed from 32 copies of the lowest tops. DFT tried 5 of the lowest paths, and a lower one may exist. Moves between sites and conformers are taken to be faster than the step. One calculator jumped between all these structures, which is the likely cause of any warning on its trajectory's energy.", "known_errors": ["Against 15 barriers of small molecules on Ru, Rh, Ir and NiAl, derived from measurements (three are those of functionals that match molecular beams, one of them RPBE), the mean absolute error was 0.41 eV (46% of the mean size) in rev-vdW-DF2, 0.50 (55%) in r²SCAN+rVV10, 0.35 (39%) in optB88-vdW and 0.16 (18%) in RPBE. On average rev-vdW-DF2 put the 7 from the gas 0.56 eV (77%) too low, the 5 splittings on the surface 0.29 eV (31%) too low and the 3 recombinations 0.28 eV (22%) too high. In rev-vdW-DF2, 29 differences between them of over 0.2 eV (0.87 on average) were 58% off, and 86% had the right sign. So rev-vdW-DF2 missed our pass mark (0.2 eV and 25%, with differences under 50% off and 85% right in sign). RPBE met it. Trends between faces are barely tested. No measured case had a halogen, a precursor or a large ligand, or was on Mo or a silicide.", "In all 26 whole reactions that were checked against tabulated enthalpies (of metal halides, carbonyls and RuO₄), all four methods put the way from the gaseous precursor to the film too far uphill, by a mean 1.6 to 1.9 eV a molecule (47% to 57% of the mean size). Their spread doesn't show this error, and how it's shared among the steps is unknown.", "A random 162 steps were searched again on PET-MAD alone, about three times as hard and from another seed. In rev-vdW-DF2 its top was over 0.1 eV lower (about 14% of a typical barrier) in 24, and that much higher in 11. Only 10 of the lower ones were converged saddles that lead to the products, and those were at most 0.5 eV lower.", "As a test of the program alone, VASP made r²SCAN+rVV10 single points on the same structures for 1099 steps of smaller fragments without spin. Its barriers differed from our DFT code's by a mean 0.004 eV (0.6% of their mean size), and by at most 0.03."], "outcome": "The top is a saddle that was converged on DFT's forces, with a negative curvature along its mode. DFT relaxations from its two sides gave the structures before and after it. Those could stop at 0.05 eV/Å, so either may be a shelf and no true minimum.", "top_above_the_reactants_eV": {"rev-vdW-DF2": 0.36, "r²SCAN+rVV10": 0.35, "optB88-vdW": 0.37, "RPBE": 0.34, "range": "0.03 eV, 8% of their mean size (0.02 eV without RPBE)"}, "reaction_energy_eV": {"rev-vdW-DF2": -0.15, "r²SCAN+rVV10": -0.14, "optB88-vdW": -0.15, "RPBE": -0.25, "range": "0.11 eV, 64% of their mean size (0.01 eV without RPBE)", "signs": "agree"}, "rates": {"about": "By transition-state theory, at kT/h over the highest in free energy of the top and the two sides, with no tunnelling, diffusion or count of equivalent paths. Where two fragments meet, a constant is per site, and is to be multiplied by both coverages. The adsorbate's atoms vibrate harmonically on a rigid slab, with imaginary modes and those under 50 cm⁻¹ raised to that, which understates the entropy of what is loosely bound.", "°C": [200, 300, 400], "forward": {"rev-vdW-DF2_zero_point_change_to_the_top_eV": -0.03, "rev-vdW-DF2_prefactor_over_the_top_at_300_°C_per_s": "7.7e+12", "log10_rate_constant_per_s": {"rev-vdW-DF2": [9.3, 9.9, 10.4], "r²SCAN+rVV10": [9.4, 10.1, 10.5], "optB88-vdW": [9.3, 9.9, 10.4], "RPBE": [9.6, 10.2, 10.6], "range": [0.3, 0.3, 0.2], "range_without_RPBE": [0.1, 0.2, 0.1]}}, "backward": {"rev-vdW-DF2_zero_point_change_to_the_top_eV": -0.01, "rev-vdW-DF2_prefactor_over_the_top_at_300_°C_per_s": "6.1e+12", "log10_rate_constant_per_s": {"rev-vdW-DF2": [7.4, 8.4, 9.0], "r²SCAN+rVV10": [7.6, 8.5, 9.2], "optB88-vdW": [7.4, 8.3, 9.0], "RPBE": [6.6, 7.7, 8.5], "range": [1.0, 0.8, 0.7], "range_without_RPBE": [0.2, 0.2, 0.2]}}}, "in_rev-vdW-DF2": {"apart": {"RhCp(CO)*": "Rh to 5 Rh; C to 1 Rh (×5)", "Rh(Cp)*": "Rh to 5 Rh; C to 1 Rh (×4)", "CO*": "C to 2 Rh"}, "along_the_path": {"before": {"eV_against_the_top_on_the_structures_mesh": -0.37, "parting_Rh1–C12_Å": 2.01, "bonded": "Rh to 5 Rh; C to 1 Rh (×5)"}, "top": {"eV_against_the_top_on_the_structures_mesh": 0.0, "parting_Rh1–C12_Å": 2.7, "bonded": "Rh to 5 Rh; C to 1 Rh (×5)"}, "after": {"eV_against_the_top_on_the_structures_mesh": -0.53, "parting_Rh1–C12_Å": 3.4, "bonded": "Rh to 5 Rh; C to 1 Rh (×4); C to 3 Rh"}}, "at_the_top": {"bonds_to_the_slab_Å": {"Rh1–Rh(s)": [2.55, 2.55, 2.61, 2.61, 2.62], "C2–Rh(s)": [2.25], "C6–Rh(s)": [2.25], "C8–Rh(s)": [2.19], "C10–Rh(s)": [2.19], "C12–Rh(s)": [1.87]}, "own_bonds_Å": {"Rh1–C4": 2.1, "C2–C4": 1.47, "C4–C6": 1.47, "C6–C8": 1.44, "C2–C10": 1.44, "C8–C10": 1.48, "C12–O13": 1.17}, "bader_charge_e": -0.26, "bader_charges_e": {"Rh1": 0.14, "C2": -0.09, "C4": -0.1, "C6": -0.09, "C8": -0.09, "C10": -0.09, "C12": 0.84, "O13": -1.11}, "work_function_eV": {"clean": 5.15, "with_it": 4.53}, "d_band_centre_of_the_bonded_atoms_when_clean_eV": -1.76, "largest_move_of_a_slab_atom_Å": 0.23, "wavenumbers_cm-1": "220i 30 83 95 128 150 151 169 175 309 311 327 377 419 574 596 741 762 770 772 780 865 875 927 946 984 1021 1034 1226 1270 1286 1340 1363 1880 3050 3089 3097 3110 3115", "structure_Å": "Rh1 0.00 0.00 0.73; C2 -2.06 -0.67 2.37; H3 -2.68 0.15 2.76; C4 -0.62 -0.75 2.59; H5 -0.09 -0.10 3.29; C6 -0.24 -2.15 2.37; H7 0.69 -2.58 2.76; C8 -1.40 -2.89 2.00; H9 -1.52 -3.97 2.14; C10 -2.55 -1.96 2.00; H11 -3.58 -2.30 2.14; C12 1.70 2.00 1.35; O13 1.81 2.10 2.51; Rh(s) -0.98 0.98 -1.42; Rh(s) 1.16 -0.77 -1.41; Rh(s) 1.47 1.80 -0.49; Rh(s) -0.28 -2.53 0.16; Rh(s) -2.42 -0.79 0.16"}}, "notes_on_the_results": {"doubts": ["RhCp(CO)* has a ring that lies on the slab, and holds its Rh by only one carbon, so it's well on the way to splitting.", "Rh(Cp)* has a ring that lies on the slab, and holds its Rh by only one carbon, so it's well on the way to splitting."]}, "run_times": ["a search for a fragment's poses with the learned potential PET-MAD (85 atoms): 1,026 s on 16 vCPUs (Intel Xeon).", "a search for a step's saddles with the learned potential PET-MAD (85 atoms): 489 s on 16 vCPUs (AMD EPYC).", "rev-vdW-DF2 search for a saddle and its ends in our DFT code, with the learned potential PET-MAD choosing the steps, 2 runs (85 atoms): 1,178 to 1,829 s each on 16 vCPUs (AMD EPYC, Intel Xeon).", "rev-vdW-DF2 relaxation of a slab in our DFT code (72 atoms): 34 s on 16 vCPUs (AMD EPYC).", "rev-vdW-DF2 single point on a slab in our DFT code, with a search for lower electronic states, 3 runs (72 to 85 atoms): 25 to 383 s each on 16 vCPUs (AMD EPYC).", "r²SCAN+rVV10 single point on a slab in our DFT code, with a search for lower electronic states, 2 runs (72 to 85 atoms): 122 to 213 s each on 16 vCPUs (AMD EPYC).", "optB88-vdW single point on a slab in our DFT code, with a search for lower electronic states, 2 runs (72 to 85 atoms): 38 to 141 s each on 16 vCPUs (AMD EPYC, Intel Xeon).", "RPBE single point on a slab in our DFT code, with a search for lower electronic states, 2 runs (72 to 85 atoms): 29 to 143 s each on 16 vCPUs (AMD EPYC, Intel Xeon).", "searches for saddles and their ends with a learned potential, and not DFT (85 atoms): 45 s on one shared H100.", "rev-vdW-DF2 force constants of an adsorbate by finite differences in our DFT code, 3 runs (85 atoms): 417 to 753 s each on 16 vCPUs (AMD EPYC, Intel Xeon)."]}